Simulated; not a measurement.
{"material": "amorphous Ta₃₉Ti₂₉B₂₄Nb₈", "family": "amorphous metals", "design": {"base": "Ta", "second": "Ti", "second_percent": 29, "third": "Nb", "third_percent": 8, "fourth": "B", "fourth_percent": 24}, "nominal_atomic_percent": {"B": 24.0, "Nb": 8.0, "Ta": 39.0, "Ti": 29.0}, "method": "One cell of this glass, which learned potentials quenched from the melt and DFT then relaxed. One cell's values scatter about the glass's. So fast a quench leaves more disorder than a real glass has, and the composition may really crystallise or unmix. VASP then calculated the cells in r²SCAN at one k-point, without spin. A cell counts as relaxed if no force is over 0.15 eV/Å. A learned potential proposes how the ions follow a strain, and directions in which it slides are pinned. That can leave one cell's modulus a fifth too high. The moduli are Voigt's averages, an upper bound. Neighbours are counted within the mean of their solid-angle shells (but within 0.4 Å of the sum of their covalent radii for a pair of B or P with B, Si, P or Ge), and their means are over the atoms. The mean bond length is over all those pairs. The check against measurements used each kind of bond's median instead, and not this mean. The formation energy is from the elements' crystals and molecules, whose runs had their own cutoff and k-meshes, with no correction.", "check_against_measurements": {"summary": "Against measurements on amorphous metals, this method's mean error, and its root-mean-square error in a change, were: density 3% high and 9% (31 cases); Young's modulus 9% low and 17% (58 cases, and 2 with no value). Over amorphous materials of all sorts, they were 1% high and 2% for 50 bond lengths, and 1% high and 13% for 53 coordination numbers. No formation energy or thermal conductivity was compared. Magnetisations were compared almost only for alloys rich in Fe, Co and Ni. The spins start parallel, so a dilute alloy can keep a moment here and really be no ferromagnet, as Co₄₅Y₅₅ did, with 0.12 T.", "properties": {"density": {"bar": "missed, with an error in a change of 9%, against a bar of 5.5% and 80% for predicting no change", "least_change_taken_as_resolved": "10%"}, "Young's modulus": {"bar": "missed, with an error in a change of 17% (20% among films), against a bar of 11% and 81% for predicting no change", "least_change_taken_as_resolved": "22%"}}}, "atoms_in_the_cell": {"B": 24, "Nb": 8, "Ta": 38, "Ti": 29}, "density_g_per_cm3": 10.335, "youngs_modulus_gpa": null, "mean_coordination": 11.899, "mean_bond_length_angstrom": 2.799, "formation_energy_ev_per_atom": -0.156, "bulk_modulus_gpa": null, "shear_modulus_gpa": null, "failures": [], "structure_from_the_learned_potential": {"cubic_cell_side_angstrom": 11.452, "positions_angstrom": {"B": [[2.641, 7.046, 5.296], [6.36, 9.63, 1.108], [9.452, 0.592, 0.935], [10.917, 5.452, 4.996], [3.522, 11.237, 6.059], [9.219, 3.095, 8.505], [4.819, 3.505, 9.951], [3.52, 4.539, 10.763], [0.909, 11.368, 1.196], [10.476, 6.351, 9.59], [2.707, 7.276, 8.858], [10.872, 8.482, 2.038], [7.251, 10.371, 4.819], [6.348, 0.161, 3.906], [4.451, 7.287, 9.354], [5.301, 10.388, 11.111], [6.454, 4.578, 4.457], [3.484, 5.571, 6.182], [3.552, 1.544, 6.152], [10.915, 0.955, 4.565], [3.989, 5.173, 0.996], [2.508, 2.565, 4.826], [1.161, 9.837, 4.82], [4.134, 9.992, 7.115]], "Nb": [[8.319, 6.213, 11.325], [6.26, 4.643, 2.085], [5.938, 10.051, 8.618], [8.469, 5.505, 8.461], [8.591, 0.755, 5.004], [5.731, 0.201, 6.171], [5.091, 2.507, 7.827], [11.401, 1.894, 0.454]], "Ta": [[5.549, 0.3, 1.584], [3.915, 5.169, 8.48], [10.682, 4.599, 7.386], [4.613, 3.534, 5.381], [6.727, 2.345, 3.45], [1.43, 9.136, 0.76], [5.322, 1.069, 10.178], [0.029, 3.081, 5.169], [2.197, 3.326, 7.089], [11.182, 6.709, 0.444], [5.627, 5.515, 10.718], [5.418, 7.117, 1.639], [8.914, 4.275, 4.406], [5.823, 9.392, 3.372], [3.04, 6.912, 11.172], [4.627, 6.437, 4.289], [7.32, 6.677, 3.652], [1.328, 1.784, 2.877], [3.449, 9.268, 4.911], [2.72, 2.547, 9.908], [8.263, 9.881, 7.048], [8.075, 11.062, 2.41], [0.656, 8.225, 9.673], [4.616, 2.871, 0.757], [9.76, 2.049, 2.801], [1.723, 9.264, 7.134], [8.872, 6.696, 5.871], [9.989, 6.58, 3.057], [6.098, 8.257, 10.748], [10.371, 10.527, 8.691], [10.959, 10.677, 3.007], [7.215, 3.415, 9.763], [10.429, 10.098, 0.112], [10.501, 7.788, 7.552], [1.283, 5.195, 9.591], [7.715, 10.808, 10.958], [1.484, 0.509, 5.506], [4.028, 0.94, 3.899]], "Ti": [[8.991, 4.404, 1.557], [10.704, 10.293, 5.861], [1.096, 11.235, 10.1], [1.829, 4.21, 0.755], [0.01, 4.409, 2.693], [10.192, 1.472, 6.996], [7.683, 1.042, 8.28], [9.006, 8.285, 9.84], [6.324, 8.457, 5.845], [6.134, 5.61, 6.479], [3.446, 9.472, 9.711], [6.668, 7.291, 8.367], [3.108, 0.452, 8.159], [2.374, 6.788, 2.468], [8.941, 8.954, 4.213], [4.022, 9.225, 1.25], [4.119, 7.651, 7.082], [3.008, 0.4, 0.432], [8.4, 8.445, 1.432], [1.475, 6.33, 7.091], [10.165, 4.163, 10.433], [1.904, 4.988, 4.621], [0.234, 2.331, 8.873], [0.416, 7.792, 4.727], [7.671, 3.195, 6.614], [2.294, 10.548, 2.889], [7.63, 2.027, 0.688], [3.559, 3.867, 2.957], [9.542, 1.385, 10.153]]}}, "structure_relaxed_by_dft": {"cubic_cell_side_angstrom": 11.419, "positions_angstrom": {"B": [[2.681, 7.043, 5.255], [6.401, 9.649, 1.074], [9.44, 0.585, 0.993], [10.882, 5.723, 5.376], [3.605, 11.283, 5.997], [9.196, 3.039, 8.567], [4.756, 3.436, 9.938], [3.502, 4.508, 10.724], [0.914, 11.303, 1.188], [10.393, 6.238, 9.546], [2.678, 7.252, 8.813], [10.803, 8.451, 2.048], [7.182, 10.349, 4.78], [6.285, 0.127, 3.874], [4.446, 7.249, 9.306], [5.333, 10.338, 11.06], [6.538, 4.527, 4.521], [3.494, 5.587, 6.115], [3.579, 1.615, 6.117], [10.916, 0.965, 4.57], [3.977, 5.148, 0.95], [2.493, 2.595, 4.802], [1.195, 9.842, 4.792], [4.175, 9.991, 7.026]], "Nb": [[8.271, 6.186, 11.224], [6.183, 4.568, 2.14], [5.936, 10.048, 8.561], [8.242, 5.26, 8.556], [8.636, 0.669, 5.015], [5.767, 0.343, 6.134], [5.123, 2.651, 7.808], [11.367, 1.814, 0.477]], "Ta": [[5.491, 0.282, 1.555], [3.849, 5.152, 8.449], [10.593, 4.577, 7.465], [4.618, 3.575, 5.289], [6.728, 2.314, 3.531], [1.384, 9.063, 0.754], [5.282, 1.039, 10.094], [0.029, 3.14, 5.19], [2.184, 3.317, 7.059], [11.141, 6.685, 0.455], [5.625, 5.436, 10.574], [5.486, 7.025, 1.562], [8.949, 4.362, 4.505], [5.774, 9.289, 3.304], [3.024, 6.855, 11.119], [4.659, 6.444, 4.278], [7.341, 6.613, 3.641], [1.322, 1.756, 2.858], [3.434, 9.299, 4.903], [2.674, 2.552, 9.828], [8.235, 9.853, 6.978], [8.024, 11.03, 2.411], [0.627, 8.172, 9.633], [4.571, 2.855, 0.743], [9.735, 2.056, 2.884], [1.706, 9.2, 7.133], [8.666, 6.8, 5.98], [10.068, 6.599, 3.192], [6.075, 8.205, 10.71], [10.286, 10.439, 8.69], [10.886, 10.682, 2.953], [7.221, 3.197, 9.935], [10.334, 10.032, 0.114], [10.572, 7.613, 7.458], [1.252, 5.176, 9.531], [7.678, 10.869, 10.909], [1.517, 0.527, 5.486], [4.002, 0.982, 3.866]], "Ti": [[8.977, 4.574, 1.69], [10.703, 10.179, 5.814], [1.098, 11.128, 10.04], [1.791, 4.203, 0.698], [0.043, 4.332, 2.611], [10.195, 1.48, 6.935], [7.726, 0.989, 8.185], [8.963, 8.257, 9.673], [6.227, 8.53, 5.833], [6.067, 5.627, 6.465], [3.424, 9.416, 9.644], [6.629, 7.374, 8.243], [3.15, 0.474, 8.115], [2.476, 6.845, 2.49], [8.841, 8.937, 4.164], [4.031, 9.187, 1.175], [4.059, 7.668, 7.051], [2.976, 0.465, 0.425], [8.379, 8.36, 1.444], [1.476, 6.253, 6.99], [10.183, 4.128, 10.504], [1.838, 5.047, 4.565], [0.228, 2.249, 8.821], [0.555, 7.803, 4.632], [7.688, 3.125, 6.516], [2.266, 10.479, 2.833], [7.635, 2.06, 0.878], [3.451, 3.874, 2.921], [9.505, 1.375, 10.179]]}}, "notes_on_the_results": {"why_null": "Values of youngs_modulus_gpa, bulk_modulus_gpa and shear_modulus_gpa that aren't known to be sound are left out."}, "run_times": ["melt and quench on the learned potential PET-MAD-S 1.6, 6 runs (99 to 101 atoms): 6,652 to 7,717 s each on 4 vCPUs (AMD EPYC).", "r²SCAN relaxation in VASP, 6 runs (99 to 101 atoms): 1,237 to 2,704 s each on 16 vCPUs (AMD EPYC, Intel Xeon).", "r²SCAN elastic constants in VASP, 6 runs (99 to 101 atoms): 1,374 to 2,652 s each on 16 vCPUs (AMD EPYC, Intel Xeon)."]}